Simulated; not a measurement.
{"property": "formation energy and charge levels of a defect in a 2D semiconductor or insulator", "host": "monolayer SnSe₂ (1T)", "formula": "SnSe2", "defect": "Co on a site of Se", "symbol": "Co_Se", "series": ["Atoms on a site of Se, in monolayer SnSe₂, with what is put in changing", "Monolayers with Co on the site of an anion, with the host changing"], "method": "Plane-wave PAW DFT in our DFT code, on a free-standing monolayer that repeats only in its plane, with no symmetry and no vibrations. r²SCAN+rVV10 made 112 rough relaxations in a cell of 36 sites at one k-point, from different sites, remade bonds, random moves and net spins, and from the lowest neutral shapes among 120 relaxations in a learned potential. The search had no starts from the learned potential PET-MAD. In 3,051 other cases its starts gave a neutral form over 0.1 eV (4% of a typical gap) below the other first starts' in 1.0%, and such a form of another defect in 2.4%. That test covered only neutral states. r²SCAN+rVV10 relaxed the lowest few at each charge in the main cell of 108 sites at Γ, and HSE06, which has no dispersion here, relaxed the lowest few of those, and each charge's shape at the next. r²SCAN+rVV10 also tried HSE06's lowest. rev-vdW-DF2 relaxed only r²SCAN+rVV10's lowest, or failing that HSE06's. Each of these three functionals has its own lattice, which is held. Forces were brought under 0.025 eV/Å. The charges from −2 to +2 were tried. The screened hybrid is a single point on HSE06's structure. It is r²SCAN with a share of exact exchange that follows the sheet's calculated screening, from 10% at short range to 100% at long range. Spin–orbit coupling is only in the values that name it, which are single points with any moment along the normal. Each listed charge's lowest state in the main cell was tested by our DFT code's search for lower electronic states. A charged cell is corrected to a lone defect by our own form of the dielectric-slab correction (after Komsa and others, Phys. Rev. X 4, 031044), with r²SCAN+rVV10's static polarisabilities and the far atoms' potentials.", "lab_check_and_known_error": "This kind missed its lab check for levels, sites and ionisation energies, and passed it for the type of doping. The levels were measured by tunnelling in Mo and W dichalcogenides on substrates, while these sheets are free, and are themselves uncertain by 0.1 to 0.35 eV. With spin–orbit shifts added, HSE06's one-electron levels missed 21 measured depths by 0.30 eV on average (14% of the gap, against a mark of 10%), mostly by being shallower, and ordered 87% of clearly different pairs rightly. Its charge transition levels missed 12 by 0.29 eV (15%), the screened hybrid's by 0.27 (14%), and both ordered only 55% rightly. HSE06 had the measured type of doping in 24 of 26 cases, and the site, shape or spin in 10 of 14, some of them measured on thicker crystals, and two hosts' ionisation energies missed by 3% on average. Before doubtful measurements were set aside those were 25 of 29, 10 of 15 and, for three hosts, 6%. No formation energy was checked against a measurement. In r²SCAN+rVV10, and mostly in Mo and W dichalcogenides, a cell about twice as large moved formation energies and levels by 0.02 eV on average (under 1% of the mean energy or gap), though a shallow carrier's can move by 0.2. In that functional VASP repeated 49 formation energies to 0.02 eV on average (0.7% of their mean size), and 99 levels to under 0.01 eV (0.3% of the gap). In 59 cases from across this kind, a search with three times the starts found an HSE06 state that was over 0.1 eV lower (4% of a typical gap) at 10 of 195 charges, by up to 0.85 eV, though at none in a Mo or W dichalcogenide.", "definitions": "A defect counts as named while its guests stay near their sites and no other atom leaves its own by most of a bond. Other defects of the same atoms, such as swaps, weren't searched in full. Charge transition levels are thermodynamic, between the lowest shapes and spins found at each charge, and include the weakly screened energy of charging a sheet in vacuum. Of the band gaps, only the screened hybrid's and G₀W₀'s have that energy too, so a level just beyond another method's edge (a negative depth) can be inside a free sheet's gap. The screened hybrid's depths can be a few tenths of an eV too large, as its gap is mostly wider than G₀W₀'s and lacks spin–orbit coupling. A substrate or a dielectric would narrow the gap, and make donors and acceptors shallower. A carrier spreads over the cell if its mean weight on the outer half of the atoms is over 60% of that on all. A charge that is only such a carrier isn't counted, and a method that doesn't hold a charge has no value for its levels. A defect that is positive at mid-gap acts as a donor, and one that is negative as an acceptor, while a neutral one may still be a deep trap. There two charges are given where a level lies within 0.1 eV, and a neutral defect's spread carrier counts as given up. The screening length is 2π times the in-plane polarisability. One-electron levels are Kohn–Sham eigenvalues above that method's valence band, aligned by the far atoms with no charge correction. They're among the ten bands on either side of the last filled one, less those that spread over the cell. Without spin or spin–orbit coupling each holds two electrons. HSE06's solid reservoirs have r²SCAN+rVV10's cells, which are scaled to its own minimum unless they hold layers, chains or molecules. In a limit that is rich in one of the host's elements, the monolayer sets the other's, and no further compound is considered. A method in which the monolayer is unstable against its elements has no such limits. Heights count from the bent sheet, and nearest atoms are in Å from the defect's middle, with z along the normal. Moments are Hirshfeld's. A small v is a vacancy.", "notes": ["The functionals differ over magnetic metals, and HSE06 suits them least, so formation energies from metallic Co are less sure, though the levels don't rest on that. In HSE06, r²SCAN+rVV10 and rev-vdW-DF2 that metal has 2.0, 1.7 and 1.6 μB, and a cohesion of 3.2, 4.9 and 5.2 eV an atom.", "In HSE06 and r²SCAN+rVV10 neutral Co_Se is metastable, since the same atoms are lower as another defect, which is described at the end. No barrier between them was calculated, and no other neutral value is of that form.", "Co_Se(+2) is counted, in r²SCAN+rVV10 and the runs that start from it, with another shape. There: One Co lies 0.07 Å inwards and 1.24 Å sideways from a site of Se, with 2 Se at 2.42 Å and 3 Sn at 2.88 (×2) and 2.90 Å. Of the host's atoms, these have drawn apart: Se–Sn from 2.71 to 3.35 Å, Se–Sn from 2.71 to 3.38 Å and Se–Sn from 2.71 to 3.67 Å. The sheet bends by 0.1 Å across the cell.", "Co_Se(+2) fits the model of its charge poorly, so its correction is less sure.", "Co_Se(0) is counted, in r²SCAN+rVV10 and the runs that start from it, with a net spin of 1 μB and another shape. There: One Co lies 0.81 Å from the sheet's middle plane, in a hollow, with 4 Sn at 2.49 (×2), 2.99 and 3.01 Å and 3 Se at 2.57 Å. A site of Se is empty, and around it Sn–Sn is 3.35 (×2) and 4.28 Å, against 3.82 Å in the perfect sheet. Of the host's atoms, these have drawn apart: Se–Sn from 2.71 to 3.78 Å. The sheet bends by 0.2 Å across the cell.", "At the charge +2 the atoms ended as another defect than HSE06's, or didn't settle, in rev-vdW-DF2, so those values are left out.", "At the charge +1 the atoms ended as another defect than HSE06's, or didn't settle, in r²SCAN+rVV10, rev-vdW-DF2 and r²SCAN+rVV10 with spin–orbit coupling, so those values are left out.", "At the charge 0 the atoms ended as another defect than HSE06's, or didn't settle, in rev-vdW-DF2, so those values are left out.", "At the charge -2, HSE06 didn't hold a further electron at the defect, though a run held it with the same atoms as another defect.", "In the screened hybrid the charge +2 isn't listed as stable, since it's the lowest only at Fermi levels where the perfect sheet itself traps carriers, or within 0.05 eV of those.", "In HSE06 the charge -1 is stable over less than 0.15 eV, which is within the method's error."], "host_values": {"lattice_constants_Å": {"HSE06": [3.823], "r²SCAN+rVV10": [3.815], "rev-vdW-DF2": [3.848]}, "bonds_in_HSE06_Å": {"Sn–Se": [2.7]}, "band_gap_eV": {"HSE06": 1.52, "screened hybrid": 2.36, "r²SCAN+rVV10": 1.1, "rev-vdW-DF2": 0.71, "r²SCAN+rVV10 with spin–orbit coupling": 1.08, "G₀W₀ from r²SCAN, on HSE06's structure": 2.19}, "valence_band_from_the_vacuum_eV": {"HSE06": -6.58, "screened hybrid": -7.05, "r²SCAN+rVV10": -6.34, "rev-vdW-DF2": -6.17, "r²SCAN+rVV10 with spin–orbit coupling": -6.29}, "static_screening_length_in_r²SCAN+rVV10_Å": 57.8, "carriers_trapped_by_the_perfect_sheet": {"about": "In the same cells and methods, the sheet with no defect was searched for a pair of holes or of electrons that traps itself, from joined atoms and broken bonds, and in HSE06 for a single carrier, from a few distortions. A positive depth means that they are lower trapped than in the band, and a negative one that the state is metastable. No barrier to trapping was calculated, and none of this was checked against a measurement.", "states": [{"carriers": "two holes", "structure_in_HSE06": "Of the host's atoms, these have drawn together: Se–Se from 3.82 to 2.39 Å. Of the host's atoms, these have drawn apart: Se–Sn from 2.70 to 3.85 Å (×2). The sheet bends by 0.2 Å across the cell.", "transition": "(+2/0)", "above_the_valence_band_eV": {"HSE06": -0.08, "screened hybrid": 0.24, "r²SCAN+rVV10": -0.44}}]}, "formation_energy_eV_per_formula_unit": {"HSE06": -1.22, "r²SCAN+rVV10": -1.11, "rev-vdW-DF2": -0.81}}, "formation_energy_when_neutral_eV": {"caution": "Some of these results are doubtful; see the notes after them.", "from hcp Co and solid Se (P3_121)": {"HSE06": 2.1, "r²SCAN+rVV10": 2.93}, "on the two limits": "They are lower bounds, since a guest's own compounds with the host's elements may form first, which can raise them by several eV.", "Sn-rich, with Co from hcp Co": {"HSE06": 1.49, "r²SCAN+rVV10": 2.37}, "Se-rich, with Co from hcp Co": {"HSE06": 2.1, "r²SCAN+rVV10": 2.93}, "notes_on_the_results": {"caution": ["At the charge 0, r²SCAN+rVV10 has another shape or spin than HSE06, and rev-vdW-DF2 starts from that. At the charge 0 the same atoms were 1.0 eV lower as another defect, in HSE06, which isn't counted. The defect bends or strains the whole cell, so its energies depend on the cell's size, and a substrate would change them."]}}, "charge_with_the_Fermi_level_at_mid_gap": {"HSE06": "+1 or 0", "screened hybrid": "+1"}, "charges_stable_within_the_gap": {"HSE06": [1, 0, -1], "screened hybrid": [1, 0, -1]}, "charge_transition_levels": [{"transition": "(+2/+1)", "caution": "Some of these results are doubtful; see the notes after them.", "from_the_vacuum_eV": {"HSE06": -6.68, "screened hybrid": -6.92}, "above_the_valence_band_eV": {"HSE06": -0.1, "screened hybrid": 0.13}, "below_the_conduction_band_eV": {"HSE06": 1.62, "screened hybrid": 2.23}, "notes_on_the_results": {"caution": ["In HSE06 and the screened hybrid the perfect sheet's own level for trapped holes is deeper than this one or within 0.2 eV of it, so in this step the defect holds them little better, if at all. At the charge +2, r²SCAN+rVV10 has another shape or spin than HSE06, and rev-vdW-DF2 starts from that. At the charge +2 the same atoms were 1.4 eV lower as another defect, in r²SCAN+rVV10's rough search, which isn't counted. At the charge +1 the same atoms were 0.4 eV lower as another defect, in r²SCAN+rVV10, which isn't counted."]}}, {"transition": "(+1/0)", "caution": "Some of these results are doubtful; see the notes after them.", "from_the_vacuum_eV": {"HSE06": -5.84, "screened hybrid": -5.71}, "above_the_valence_band_eV": {"HSE06": 0.74, "screened hybrid": 1.33}, "below_the_conduction_band_eV": {"HSE06": 0.78, "screened hybrid": 1.03}, "notes_on_the_results": {"caution": ["At the charge 0, r²SCAN+rVV10 has another shape or spin than HSE06, and rev-vdW-DF2 starts from that. At the charge +1 the same atoms were 0.4 eV lower as another defect, in r²SCAN+rVV10, which isn't counted. At the charge 0 the same atoms were 1.0 eV lower as another defect, in HSE06, which isn't counted."]}}, {"transition": "(0/-1)", "caution": "Some of these results are doubtful; see the notes after them.", "from_the_vacuum_eV": {"HSE06": -5.1, "screened hybrid": -5.32, "r²SCAN+rVV10": -5.13, "r²SCAN+rVV10 with spin–orbit coupling": -5.12}, "above_the_valence_band_eV": {"HSE06": 1.48, "screened hybrid": 1.73, "r²SCAN+rVV10": 1.2, "r²SCAN+rVV10 with spin–orbit coupling": 1.18}, "below_the_conduction_band_eV": {"HSE06": 0.04, "screened hybrid": 0.63, "r²SCAN+rVV10": -0.1, "r²SCAN+rVV10 with spin–orbit coupling": -0.1}, "notes_on_the_results": {"caution": ["At the charge 0, r²SCAN+rVV10 has another shape or spin than HSE06, and rev-vdW-DF2 starts from that. At the charge 0 the same atoms were 1.0 eV lower as another defect, in HSE06, which isn't counted. At the charge -1 the same atoms were 0.4 eV lower as another defect, in r²SCAN+rVV10's rough search, which isn't counted."]}}], "agreement_of_the_methods": "HSE06 and r²SCAN+rVV10 agree on the sign of the formation energy from the elements, and span 0.83 eV, or 28% of the largest. HSE06 and screened hybrid agree on its charge at mid-gap, though a level lies close to there. From the vacuum, the 2 functionals' (+2/+1) levels span 0.24 eV, or 16% of HSE06's gap. From the vacuum, the 2 functionals' (+1/0) levels span 0.13 eV, or 9% of HSE06's gap. From the vacuum, the 3 functionals' (0/-1) levels span 0.22 eV, or 14% of HSE06's gap.", "states": [{"charge": 2, "method": "HSE06", "net_spin_μB": 3, "structure": "One Co lies 0.35 Å outwards and 1.12 Å sideways from a site of Se, with 2 Se at 2.45 Å and 2 Sn at 2.88 and 3.17 Å. From it, that site's other neighbours are 1 Sn at 3.18 Å. Of the host's atoms, these have drawn apart: Se–Sn from 2.70 to 3.47 Å, Se–Sn from 2.70 to 3.49 Å and Se–Sn from 2.70 to 3.71 Å. The sheet bends by 0.2 Å across the cell.", "largest_moments_μB": ["Co 2.68", "Se 0.07", "Se 0.07"], "Bader_charges_e": ["Co +0.73"], "one_electron_levels_in_the_gap_eV": {"HSE06": ["0.11: up, filled, 92% on Se, 8% on Sn", "0.11: down, filled, 92% on Se, 8% on Sn"], "r²SCAN+rVV10 with spin–orbit coupling": ["0.16 (×2): filled", "0.61: empty", "0.68: empty"]}, "charge_correction_eV": 2.27, "nearest_atoms": ["Co 0.00 0.00 1.83", "Sn 2.32 1.35 0.79", "Se -0.56 -2.37 1.59", "Se -2.34 0.72 1.60", "Sn 1.10 -1.92 -0.44", "Sn -1.13 1.93 -0.43", "Sn -2.73 -1.56 0.13", "Se -0.92 -0.51 -1.61", "Se 1.12 2.68 -1.41", "Se 2.87 -0.34 -1.41", "Se 2.80 3.84 1.69", "Se 4.72 0.53 1.69", "Se 2.85 -2.81 1.42", "Se -1.02 3.90 1.43"], "next_states_found": [{"higher_by_eV": {"HSE06": 0.22}, "net_spin_μB": 1, "structure": "One Co lies 1.09 Å from the sheet's middle plane, in a hollow, with 3 Se at 2.46 (×2) and 2.66 Å and 4 Sn at 2.52, 2.97, 2.99 and 3.05 Å. A site of Se is empty, and around it Sn–Sn is 3.36, 3.69 and 4.56 Å, against 3.82 Å in the perfect sheet. Of the host's atoms, these have drawn apart: Se–Sn from 2.70 to 3.17 Å, Se–Sn from 2.70 to 3.55 Å and Se–Sn from 2.70 to 4.14 Å. The sheet bends by 0.2 Å across the cell. Its moments are opposed (a broken-symmetry state), so this isn't a true gap between multiplets."}, {"higher_by_eV": {"HSE06": 0.8}, "net_spin_μB": 5, "structure": "One Se lies 0.19 Å outwards and 1.30 Å sideways from a site of Se, with 2 Sn at 2.57 and 2.79 Å and 1 Co at 2.58 Å. From it, that site's other neighbours are 1 Sn at 4.20 Å. One Co lies 0.26 Å beyond the sheet's outer plane of atoms, in a hollow, with 3 Se at 2.46, 2.51 and 2.58 Å and 2 Sn at 2.76 and 3.04 Å. A site of Se is empty, and around it Sn–Sn is 3.57, 3.67 and 4.08 Å, against 3.82 Å in the perfect sheet. Those two sites are 3.82 Å apart, in one plane of atoms. Of the host's atoms, these have drawn apart: Se–Sn from 2.70 to 3.52 Å and Se–Sn from 2.70 to 3.95 Å. The sheet bends by 0.3 Å across the cell."}]}, {"charge": 1, "method": "HSE06", "net_spin_μB": 2, "structure": "One Co lies 1.11 Å from the sheet's middle plane, in a hollow, with 3 Se at 2.46, 2.48 and 2.70 Å and 4 Sn at 2.52, 2.97 (×2) and 3.09 Å. A site of Se is empty, and around it Sn–Sn is 3.39, 3.69 and 4.54 Å, against 3.82 Å in the perfect sheet. Of the host's atoms, these have drawn apart: Se–Sn from 2.70 to 3.54 Å and Se–Sn from 2.70 to 3.80 Å. The sheet bends by 0.2 Å across the cell.", "largest_moments_μB": ["Co 2.11", "Sn -0.08", "Se -0.06", "Se 0.05"], "Bader_charges_e": ["Co +0.46"], "one_electron_levels_in_the_gap_eV": {"HSE06": ["0.18: up, filled, 90% on Se, 8% on Sn", "0.16: down, filled, 91% on Se, 8% on Sn"]}, "charge_correction_eV": 0.56, "nearest_atoms": ["Co -0.56 -0.50 1.02", "Sn 1.87 1.16 0.60", "Se -2.72 0.54 1.56", "Se -1.29 -2.79 1.63", "Sn 0.93 -1.93 -0.43", "Se -1.32 -0.61 -1.57", "Sn -1.60 1.84 -0.47", "Sn -3.23 -1.72 0.09", "Se 2.38 3.68 1.53", "Se 0.60 2.59 -1.56", "Se 4.32 0.44 1.56", "Se -1.45 3.81 1.37", "Se 2.52 -2.88 1.46", "Se 2.64 -0.47 -1.64"], "next_states_found": [{"higher_by_eV": {"HSE06": 0.02}, "net_spin_μB": 2, "structure": "One Co lies 0.18 Å outwards and 1.16 Å sideways from a site of Se, with 2 Se at 2.51 and 2.55 Å and 2 Sn at 2.69 and 2.82 Å. From it, that site's other neighbours are 1 Sn at 3.21 Å. Of the host's atoms, these have drawn apart: Se–Sn from 2.70 to 3.55 Å and Se–Sn from 2.70 to 3.75 Å. The sheet bends by 0.2 Å across the cell."}, {"higher_by_eV": {"HSE06": 0.42}, "net_spin_μB": 0, "structure": "One Se lies 0.08 Å beyond the sheet's outer plane of atoms, bridging two atoms, with 1 Co at 2.41 Å and 2 Sn at 2.56 and 2.79 Å. One Co lies 1.47 Å from the sheet's middle plane, in a hollow, with 3 Se at 2.33, 2.37 and 2.41 Å and 2 Sn at 2.42 and 2.86 Å. A site of Se is empty, and around it Sn–Sn is 3.54, 3.69 and 3.97 Å, against 3.82 Å in the perfect sheet. A site of Se is empty, and around it Sn–Sn is 3.88, 4.03 and 4.27 Å, against 3.82 Å in the perfect sheet. Those two sites are 3.82 Å apart, in one plane of atoms. Of the host's atoms, these have drawn apart: Se–Sn from 2.70 to 3.17 Å, Se–Sn from 2.70 to 3.37 Å and Se–Sn from 2.70 to 3.80 Å. The sheet bends by 0.3 Å across the cell."}]}, {"charge": 0, "method": "HSE06", "net_spin_μB": 3, "structure": "One Sn lies 1.66 Å along the normal and 0.64 Å sideways from a site of Sn, with 4 Se at 2.49 (×2), 2.53 and 2.67 Å and 1 Co at 2.89 Å. From it, that site's other neighbours are 1 Se at 4.11 Å. One Co lies 0.51 Å along the normal and 1.16 Å sideways from a site of Sn, with 3 Se at 2.48, 2.50 and 2.67 Å and 2 Sn at 2.72 and 2.89 Å. A site of Se is empty, and around it Sn–Sn is 3.54 Å, against 3.82 Å in the perfect sheet. Those two sites are 2.71 Å apart. Of the host's atoms, these have drawn apart: Se–Sn from 2.70 to 3.26 Å, Se–Sn from 2.70 to 3.44 Å and Se–Sn from 2.70 to 3.68 Å. The sheet bends by 0.6 Å across the cell.", "largest_moments_μB": ["Co 2.53", "Se 0.12", "Se 0.07"], "Bader_charges_e": ["Sn +1.26", "Co +0.69"], "one_electron_levels_in_the_gap_eV": {"HSE06": ["0.07: up, filled, 91% on Se, 9% on Sn", "0.37: up, filled, 72% on Se, 19% on Sn, 9% on Co", "0.66: up, filled, 69% on Se, 28% on Sn", "0.05: down, filled, 86% on Se, 10% on Sn", "0.18: down, filled, 80% on Se, 13% on Sn, 7% on Co", "0.47: down, filled, 72% on Se, 22% on Sn, 7% on Co"], "r²SCAN+rVV10 with spin–orbit coupling": ["0.09: filled", "0.13: filled", "0.17: filled", "0.24: filled", "0.36: filled"]}, "nearest_atoms": ["Sn -1.17 0.03 -1.97", "Co 0.53 0.32 0.36", "Se -1.99 -0.58 0.49", "Se -0.52 2.36 1.35", "Se 1.07 1.10 -1.93", "Se -1.02 -2.33 -2.76", "Sn 3.24 0.19 0.32", "Se -2.98 1.76 -2.32", "Sn 1.31 -2.72 -0.26", "Sn -2.52 -3.07 -0.64", "Sn 1.37 3.88 0.47", "Sn -4.56 0.40 -0.53", "Se 3.10 -3.97 1.47", "Sn -2.47 3.69 -0.20", "Se -4.59 -1.85 -1.95", "Se 5.20 -0.82 1.79", "Se -0.87 -4.04 1.18", "Se 3.23 2.76 1.94", "Se 3.54 -1.75 -1.65"], "next_states_found": [{"higher_by_eV": {"HSE06": 0.07}, "net_spin_μB": 1, "structure": "One Sn lies 1.31 Å along the normal and 0.36 Å sideways from a site of Sn, with 4 Se at 2.51 (×2), 2.54 and 2.76 Å and 1 Co at 2.55 Å. From it, that site's other neighbours are 1 Se at 3.89 Å. One Co lies 0.84 Å along the normal and 0.88 Å sideways from a site of Sn, with 3 Se at 2.47, 2.51 and 2.78 Å and 2 Sn at 2.55 and 2.82 Å. A site of Se is empty, and around it Sn–Sn is 3.75 Å, against 3.82 Å in the perfect sheet. Those two sites are 2.70 Å apart. The sheet bends by 0.5 Å across the cell. Its moments are opposed (a broken-symmetry state), so this isn't a true gap between multiplets."}, {"higher_by_eV": {"HSE06": 0.1}, "net_spin_μB": 1, "structure": "One Sn lies 1.36 Å along the normal and 0.50 Å sideways from a site of Sn, with 4 Se at 2.48, 2.52, 2.58 and 2.76 Å and 1 Co at 2.53 Å. From it, that site's other neighbours are 1 Se at 3.89 Å. One Co lies 0.75 Å along the normal and 0.88 Å sideways from a site of Sn, with 3 Se at 2.51, 2.53 and 2.68 Å and 3 Sn at 2.53, 3.07 and 3.14 Å. A site of Se is empty, and around it Sn–Sn is 3.57 Å, against 3.82 Å in the perfect sheet. Those two sites are 2.70 Å apart. Of the host's atoms, these have drawn apart: Se–Sn from 2.70 to 3.32 Å. The sheet bends by 0.3 Å across the cell. Its moments are opposed (a broken-symmetry state), so this isn't a true gap between multiplets."}]}, {"charge": -1, "method": "HSE06", "net_spin_μB": 2, "structure": "One Sn lies 1.38 Å along the normal and 0.42 Å sideways from a site of Sn, with 4 Se at 2.49, 2.52, 2.55 and 2.79 Å and 1 Co at 2.53 Å. From it, that site's other neighbours are 1 Se at 3.88 Å. One Co lies 0.74 Å along the normal and 0.90 Å sideways from a site of Sn, with 3 Se at 2.52, 2.54 and 2.74 Å and 2 Sn at 2.53 and 2.88 Å. A site of Se is empty, and around it Sn–Sn is 3.49 Å, against 3.82 Å in the perfect sheet. Those two sites are 2.70 Å apart. Of the host's atoms, these have drawn apart: Se–Sn from 2.70 to 3.32 Å. The sheet bends by 0.4 Å across the cell.", "largest_moments_μB": ["Co 1.96"], "Bader_charges_e": ["Sn +1.21", "Co +0.42"], "one_electron_levels_in_the_gap_eV": {"HSE06": ["0.11: up, filled, 90% on Se, 9% on Sn", "0.44: up, filled, 71% on Se, 20% on Sn, 9% on Co", "0.85: up, filled, 67% on Se, 29% on Sn", "0.11: down, filled, 87% on Se, 9% on Sn", "0.38: down, filled, 72% on Se, 20% on Sn, 8% on Co", "0.68: down, filled, 68% on Se, 26% on Sn, 7% on Co"], "r²SCAN+rVV10 with spin–orbit coupling": ["0.10: filled", "0.13: filled", "0.18: filled", "0.31: filled", "0.36: filled", "0.57: filled", "0.82: filled"]}, "charge_correction_eV": 0.53, "nearest_atoms": ["Sn -0.97 0.13 -1.62", "Co 0.28 0.24 0.59", "Se -2.07 -0.65 0.82", "Sn 3.15 0.20 0.45", "Se -0.89 -2.18 -2.54", "Se -2.86 1.72 -2.13", "Se -0.56 2.47 1.45", "Se 1.24 1.41 -1.69", "Sn 1.31 -2.71 -0.11", "Sn 1.31 3.67 0.07", "Sn -2.48 -3.03 -0.47", "Sn -4.47 0.37 -0.35", "Se 3.15 -3.99 1.58", "Sn -2.44 3.67 -0.08", "Se 3.49 -1.79 -1.57", "Se 5.28 -0.84 1.84", "Se -0.86 -4.09 1.33", "Se 3.16 2.80 1.77", "Se -4.52 -1.85 -1.84"], "next_states_found": [{"higher_by_eV": {"HSE06": 0.23}, "net_spin_μB": 2, "structure": "One Sn lies 1.63 Å along the normal and 0.63 Å sideways from a site of Sn, with 4 Se at 2.50 (×2), 2.53 and 2.66 Å and 1 Co at 2.87 Å. From it, that site's other neighbours are 1 Se at 4.11 Å. One Co lies 0.53 Å along the normal and 1.14 Å sideways from a site of Sn, with 3 Se at 2.49 (×2) and 2.58 Å and 2 Sn at 2.72 and 2.87 Å. A site of Se is empty, and around it Sn–Sn is 3.55 Å, against 3.82 Å in the perfect sheet. Those two sites are 2.70 Å apart. Of the host's atoms, these have drawn apart: Se–Sn from 2.70 to 3.23 Å, Se–Sn from 2.70 to 3.34 Å and Se–Sn from 2.70 to 3.62 Å. The sheet bends by 0.5 Å across the cell."}, {"higher_by_eV": {"HSE06": 0.25}, "net_spin_μB": 4, "structure": "One Sn lies 1.54 Å along the normal and 0.55 Å sideways from a site of Sn, with 4 Se at 2.52 (×3) and 2.64 Å and 1 Co at 2.92 Å. From it, that site's other neighbours are 1 Se at 3.98 Å. One Co lies 0.80 Å inwards and 1.21 Å sideways from a site of Se, with 3 Se at 2.55 (×2) and 2.61 Å and 3 Sn at 2.71, 2.92 and 3.14 Å. Those two sites are 2.70 Å apart. Of the host's atoms, these have drawn apart: Se–Sn from 2.70 to 3.32 Å. The sheet bends by 0.4 Å across the cell."}]}], "lowest_neutral_shapes_of_the_search": [{"method": "r²SCAN+rVV10, roughly, in the small cell", "above_the_lowest_eV": 0.0, "net_spin_μB": 1, "structure": "One Co lies 0.86 Å from the sheet's middle plane, in a hollow, with 4 Sn at 2.49 (×2), 2.92 and 3.08 Å and 3 Se at 2.56 (×2) and 2.60 Å. A site of Se is empty, and around it Sn–Sn is 3.33, 3.35 and 4.29 Å, against 3.82 Å in the perfect sheet. Of the host's atoms, these have drawn apart: Se–Sn from 2.71 to 3.81 Å."}, {"method": "r²SCAN+rVV10, roughly, in the small cell", "above_the_lowest_eV": 0.09, "net_spin_μB": 1, "structure": "One Sn lies 1.37 Å along the normal and 0.36 Å sideways from a site of Sn, with 1 Co at 2.51 Å and 4 Se at 2.52 (×2), 2.58 and 2.80 Å. From it, that site's other neighbours are 1 Se at 3.68 Å. One Co lies 0.74 Å along the normal and 1.05 Å sideways from a site of Sn, with 3 Se at 2.45, 2.52 and 2.89 Å and 3 Sn at 2.51, 2.71 and 2.96 Å. A site of Se is empty, and around it Sn–Sn is 3.46 Å, against 3.82 Å in the perfect sheet. Around a taken site of Sn, Se–Se has closed from 3.82 to 3.31 Å. Those two sites are 2.71 Å apart. The sheet bends by 0.2 Å across the cell."}, {"method": "r²SCAN+rVV10, roughly, in the small cell", "above_the_lowest_eV": 0.13, "net_spin_μB": 1, "structure": "One Co lies 0.38 Å inwards and 1.17 Å sideways from a site of Se, with 2 Se at 2.39 and 2.51 Å and 3 Sn at 2.52, 2.82 and 2.92 Å. Of the host's atoms, these have drawn apart: Se–Sn from 2.71 to 3.38 Å. The sheet bends by 0.2 Å across the cell."}, {"method": "r²SCAN+rVV10, roughly, in the small cell", "above_the_lowest_eV": 0.38, "net_spin_μB": 1, "structure": "One Co lies 0.11 Å inwards and 1.25 Å sideways from a site of Se, with 2 Se at 2.50 and 2.54 Å and 3 Sn at 2.54 and 2.80 (×2) Å. Of the host's atoms, these have drawn apart: Se–Sn from 2.71 to 3.34 Å and Se–Sn from 2.71 to 3.78 Å."}], "the_same_neutral_atoms_as_another_defect": {"lower_by_eV": {"HSE06": 1.03, "r²SCAN+rVV10": 1.52}, "method": "HSE06", "net_spin_μB": 1, "structure": "One Co lies 2.35 Å inwards from a site of Se, with 3 Se at 2.48 Å and 3 Sn at 2.53 Å."}, "run_times": ["r²SCAN+rVV10 single point in our DFT code (36 atoms): 18 s on 4 vCPUs (AMD EPYC).", "r²SCAN+rVV10 rough relaxations of the search, up to eight in turn, in our DFT code, 25 runs (36 atoms): 133 to 2,531 s each on 4 vCPUs (AMD EPYC 9755).", "relaxations with a learned potential, and not DFT (36 atoms): 3 s on one shared H100.", "r²SCAN+rVV10 single point in our DFT code, 6 runs (108 atoms): 64 to 697 s each on 16 vCPUs (AMD EPYC, AMD EPYC 9755).", "r²SCAN+rVV10 relaxation in our DFT code, 22 runs (108 atoms): 319 to 3,647 s each on 16 vCPUs (AMD EPYC 9755, Intel Xeon 6975P-C).", "HSE06 single point in our DFT code (108 atoms): 14 s on one H200.", "HSE06 relaxation in our DFT code, 28 runs (108 atoms): 17 to 96 s each on one H100.", "r²SCAN+rVV10 search for a lower electronic state in our DFT code, 7 runs (108 atoms): 1,066 to 1,653 s each on 16 vCPUs (AMD EPYC 9755, Intel Xeon Platinum 8488C).", "HSE06 search for a lower electronic state in our DFT code, 7 runs (108 atoms): 69 to 89 s each on one H100.", "screened hybrid single point in our DFT code (108 atoms): 58 s on one H200.", "screened hybrid single point with a search for a lower electronic state in our DFT code, 4 runs (108 atoms): 228 to 256 s each on one H100.", "rev-vdW-DF2 single point in our DFT code (108 atoms): 47 s on 16 vCPUs (AMD EPYC).", "rev-vdW-DF2 relaxation with a search for a lower electronic state in our DFT code, 4 runs (108 atoms): 451 to 1,462 s each on 16 vCPUs (AMD EPYC 9755).", "r²SCAN+rVV10 spin–orbit single point in our DFT code (108 atoms): 20 s on one H200.", "r²SCAN+rVV10 spin–orbit single point with a search for a lower electronic state in our DFT code, 4 runs (108 atoms): 56 to 96 s each on one H100.", "r²SCAN+rVV10 search for a lower electronic state in our DFT code, in which at least one calculation stopped for want of memory (108 atoms): 585 s on 16 vCPUs (AMD EPYC 9755).", "r²SCAN+rVV10 search for a lower electronic state in our DFT code (108 atoms): 62 s on one H100."]}